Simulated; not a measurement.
{"formula": "LaInGaSn", "space_group": "Pmmm", "property": "relaxed structure and formation energy", "method": {"name": "r²SCAN", "program": "dft", "known_error": "On alloys and other crystals with few anions or none in our tests, it missed measured formation enthalpies by 0.05 eV per atom and volumes by 1.5% on average. Its competing phases and elements may have used any of our builds. Put on one zero, their energies agreed within 0.13 meV per atom in nine of ten, but about one magnetic run in fifty ended in another state."}, "notes": ["A learned potential took the relaxation's first steps, and DFT finished it. No distortion of lower symmetry was looked for, except any that an order of spins or orbitals brings, so the crystal may be unstable against one.", "The values with spin–orbit coupling rest on a further run, with no atom moved. All the others leave it out.", "The hull is built from a list of measured and predicted phases of these elements, in the same method. Most of those were relaxed by a learned potential and then loosely by DFT, which in a few left the potential's cell as it was.", "The states at the Fermi level are averaged over about 0.1 eV.", "Our list of phases has no other structure of this formula, so none was compared.", "r²SCAN puts grey tin, the reference for Sn, about 0.1 eV per atom too far below white tin, the metal (against the real difference in Mehl et al., arXiv:2010.07168). So a metal's formation energy can be about 0.1 eV too high for each Sn atom, as our fit to measured intermetallics also finds, with a wide scatter. That changes its energy above the hull only where elemental Sn is a competing phase."], "structure": {"cell": {"a": 4.523, "b": 4.647, "c": 4.872}, "sites": [["La", "1a", 0, 0, 0], ["In", "1g", 0, 0.5, 0.5], ["Ga", "1f", 0.5, 0.5, 0], ["Sn", "1d", 0.5, 0, 0.5]], "relaxed_in": "r²SCAN", "before_relaxation": {"source": "a calculated one from the Alexandria database", "space_group": "Pmmm", "cell": {"a": 4.531, "b": 4.68, "c": 4.866}, "sites": [["La", "1a", 0, 0, 0], ["In", "1g", 0, 0.5, 0.5], ["Ga", "1f", 0.5, 0.5, 0], ["Sn", "1d", 0.5, 0, 0.5]]}}, "values": {"formation_energy_eV_per_atom": -0.556, "energy_above_hull_meV_per_atom": 70, "cohesive_energy_eV_per_atom": 3.66, "band_gap_eV": 0.0, "states_at_fermi_level_per_eV_per_atom": 0.45, "unenhanced_sommerfeld_coefficient_mJ_per_K2_per_mol_of_atoms": 1.06, "density_g_per_cm3": 7.17, "volume_Å3_per_atom": 25.6, "magnetic_order": "none", "formation_energy_with_spin_orbit_eV_per_atom": -0.558, "band_gap_with_spin_orbit_eV": 0.0, "states_at_fermi_level_with_spin_orbit_per_eV_per_atom": 0.46, "dimensions_of_bonding": 3, "is_polar": false, "nearest_neighbours_Å": {"In–Sn": 3.24, "La–Ga": 3.24}, "neighbours": {"La": "4 Ga at 3.24 Å, 4 Sn at 3.32 Å and 4 In at 3.37 Å [cuboctahedron]", "In": "4 Sn at 3.24 Å, 4 Ga at 3.32 Å and 4 La at 3.37 Å", "Ga": "4 La at 3.24 Å, 4 In at 3.32 Å and 4 Sn at 3.37 Å [cuboctahedron]", "Sn": "4 In at 3.24 Å, 4 La at 3.32 Å and 4 Ga at 3.37 Å [cuboctahedron]"}, "lowest_mixture_of_other_formulas": [{"formula": "La2In3Sn3", "space_group": "Pmmm", "share_of_atoms": 0.667, "formation_energy_eV_per_atom": -0.598, "structure_is_from": "the Materials Project"}, {"formula": "LaGa3", "space_group": "C2/m", "share_of_atoms": 0.333, "formation_energy_eV_per_atom": -0.682, "structure_is_by_analogy": true}], "energy_above_that_mixture_meV_per_atom": 70}, "notes_on_the_results": {"notes": ["The formation energy is relative to double hcp La, tetragonal In, α-Ga and grey Sn.", "No lower state came from starting with parallel or opposed spins."]}, "run_times": {"relaxation_and_ground_state": ["The learned potential PET-MAD, first guess at the structure, which DFT may not use (4 atoms): 13 s on 4 vCPUs (Intel Xeon).", "r²SCAN single point, 10 runs: from 6 s (4 atoms, 336 k-points, light settings) to 11 s (8 atoms, 168 k-points, spin-polarised, light settings) on 4 vCPUs (AMD EPYC), summing to 88 s.", "r²SCAN relaxation (4 atoms, 360 k-points, 6 steps): 17 s on 4 vCPUs (AMD EPYC).", "r²SCAN relaxation (4 atoms, 1,960 k-points, 5 steps): 13 s on 16 vCPUs (AMD EPYC).", "r²SCAN single point with band energies (4 atoms, 432 k-points, bands at 360 k-points): 12 s on 4 vCPUs (AMD EPYC).", "r²SCAN single point with density of states (4 atoms, 1,458 k-points): 20 s on 4 vCPUs (AMD EPYC).", "r²SCAN+SOC single point with density of states (4 atoms, 1,458 k-points): 19 s on 16 vCPUs (AMD EPYC).", "Together these used 19 vCPU-minutes."]}}